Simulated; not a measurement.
{"material": "amorphous SiO₂/largely crystalline HfO₂ with an oxide layer of 75% Dy and 25% Sc", "family": "dipole layers between amorphous silica and largely crystalline hafnia", "design": {"dopant": "Sc", "codopant": "Dy", "share": 75}, "added_cations_1e14_per_cm2": {"Dy": 5.44, "Sc": 1.81}, "method": "Learned potentials made this structure. NEP89 quenched the two films, and PET-MAD relaxed them, and then, with every mass set to 25 u, melted the middle of the stack at 5000 K, held it at 3200 K for 4.5 ps, cooled it to 1400 K in 9 ps and then to 100 K, and relaxed it. r²SCAN in our DFT code at 500 eV (PAW, Γ point, dipole correction) then relaxed it for up to 12 steps, towards 0.12 eV/Å. Atoms tagged 0 stayed where the potentials put them, and those tagged 2 moved as one body. The undoped stacks' and crystalline oxides' values were calculated beforehand in our DFT code, with the same PAW files. A threshold shift is the vacuum step of a blank, which is the same stack with a layer of HfO₂, less this stack's. The learned potential is poor for open 4f shells, so it melted Y in place of Dy, and only the DFT relaxation tells the two apart. There Dy is trivalent, with its 4f electrons held in the core, so their levels are left out of the gap.", "check_against_measurements": "This method missed its check: for six elements, differences between mean shifts were 0.32 V off, where 0.25 was allowed and predicting no change gives 0.44. That supports a large change's direction, and not its size. The other quantities are unchecked. Measured with Dy alone, in other stacks: about −0.25 V from a 1 nm cap, of which an unknown share reached the interface (Van Elshocht et al., Journal of Vacuum Science and Technology B 27, 209, 2009). Measured with Sc alone, in other stacks: −0.05 V for a whole film of its oxide, with fixed charge taken out (Adachi et al., ECS Transactions 11(4), 157, 2007).", "limits": "There is no silicon channel, gate metal or fixed charge, and the layer was put at the interface by hand. The potentials have no explicit long-range electrostatics. PET-MAD's energies favour large dipoles more than r²SCAN's do, so it probably exaggerates differences between layers. The slab's free faces can set its gap. The melt's height is fixed by an assumed volume for each oxide, which the added thickness mostly repeats.", "note": "This is one small glass. Its step scatters from glass to glass by 0.6 to 1.2 V, depending on the layer, so only the mean of many is a prediction. A state's shares are as our DFT code divides it among the atoms, and another division would give other shares.", "caution": "Some of these results are doubtful; see the notes after them.", "zero_of_the_shifts": "The blank only adds HfO₂ to HfO₂, which should shift nothing, yet its vacuum step lies 0.26 ± 0.05 V from that of the stack with no layer, for an unknown cause. So the zero of these shifts is unsure by about that much, and those from the blank were mostly more negative than the measured ones.", "threshold_shift_of_all_cells_V": {"mean": -0.432, "standard_error": 0.078, "cells": 127, "mean_from_the_stack_with_no_layer": -0.169}, "r2SCAN": {"vacuum_step_hafnia_less_silica_eV": -1.044, "slab_gap_eV": 4.143, "highest_filled_state_shares": {"O": 0.94, "Si": 0.0, "Hf": 0.05, "Dy": 0.0, "Sc": 0.0}, "lowest_empty_state_shares": {"O": 0.54, "Si": 0.02, "Hf": 0.27, "Dy": 0.16, "Sc": 0.02}, "threshold_shift_V": -0.747, "largest_force_left_eV_per_angstrom": 0.088, "dopants": {"Dy": {"effective_coordination_number": 4.99, "oxygen_bond_angstrom": 2.271, "share_of_its_oxygens_on_Si": 0.33, "share_of_its_oxygens_on_Hf": 0.67}, "Sc": {"effective_coordination_number": 5.57, "oxygen_bond_angstrom": 2.105, "share_of_its_oxygens_on_Si": 0.09, "share_of_its_oxygens_on_Hf": 0.82}}, "Si_O_Si_bridges": 44, "oxygens_on_one_Si": 8, "O_O_bonds": 0}, "structure_from_the_learned_potentials": {"cell_angstrom": [10.5, 10.5, 29.0], "elements": "O O Si O Si O Si O O O O Si O Si O O Si O O O O O O Si O O O O Si O O O Si Si Si O O Si O O Si O Si O O Si Si O O Si O Si Si O Si Si O O O O O O O O O O O Si O O Si Si Hf O O Hf O Hf Hf O O O O O O Hf O Hf O O O O O Hf Hf O Hf Hf O O Hf Hf O O Hf Hf Hf O O Hf O Hf O O O O O O Hf Hf O O O Hf O Hf O O O O O O O O O O O O Hf O O O Hf Hf O Dy Dy Dy Dy O O O Sc O O O O O Sc Dy O O O Dy", "tags": "11100011000100101010111111001111011110100100110001010000101110011011010122222211221222221121222212211121121121211122221212121121112111112112112111111111111111111111", "positions_angstrom": [[6.382, 2.17, 10.055], [3.197, 5.913, 9.998], [0.82, 7.618, 11.371], [10.055, 2.446, 9.036], [4.059, 4.326, 6.086], [10.076, 6.903, 7.878], [3.29, 6.433, 11.552], [7.614, 1.205, 12.255], [9.13, 8.247, 6.0], [6.52, 6.773, 7.841], [8.006, 0.011, 5.932], [4.558, 9.051, 10.674], [5.602, 4.932, 6.02], [1.937, 6.441, 5.778], [1.108, 7.566, 9.81], [5.473, 0.71, 6.669], [7.405, 5.07, 12.374], [7.048, 4.171, 8.073], [7.366, 6.695, 12.302], [9.766, 10.467, 7.784], [9.071, 0.342, 10.246], [5.564, 8.062, 9.909], [3.484, 9.677, 9.625], [3.019, 0.714, 9.458], [4.837, 4.084, 9.661], [9.79, 7.324, 11.773], [3.003, 5.303, 5.24], [2.064, 6.485, 7.404], [8.585, 0.075, 11.76], [6.372, 4.725, 13.597], [2.016, 3.609, 9.527], [4.079, 5.493, 12.53], [3.913, 1.186, 6.513], [8.259, 7.693, 11.398], [6.411, 3.743, 9.592], [5.377, 10.317, 11.309], [1.715, 6.482, 12.096], [9.46, 9.825, 6.294], [7.155, 4.528, 10.846], [7.665, 1.368, 8.126], [1.809, 9.397, 6.036], [8.087, 7.593, 9.794], [6.841, 5.403, 7.018], [6.835, 9.361, 8.045], [7.829, 9.15, 11.863], [0.915, 2.483, 9.967], [6.793, 7.977, 8.9], [0.389, 10.054, 5.511], [3.007, 0.001, 5.803], [5.353, 1.473, 11.135], [3.948, 2.685, 5.794], [3.36, 4.514, 9.173], [1.074, 7.456, 8.239], [0.328, 6.162, 5.474], [9.141, 1.09, 8.801], [9.542, 6.713, 6.352], [1.267, 9.088, 11.844], [3.537, 4.511, 7.567], [3.859, 1.638, 10.477], [5.307, 2.32, 12.493], [0.567, 2.636, 11.554], [3.166, 1.264, 7.958], [1.465, 8.93, 7.599], [1.692, 0.753, 13.256], [3.81, 7.998, 11.66], [2.218, 7.992, 5.274], [9.789, 10.402, 12.846], [0.991, 2.231, 13.075], [8.254, 5.712, 6.238], [1.477, 0.967, 9.83], [6.946, 0.243, 7.175], [0.777, 9.881, 13.152], [9.706, 8.985, 23.322], [2.702, 2.488, 21.753], [7.951, 4.892, 23.749], [7.955, 1.078, 22.234], [9.7, 2.49, 21.75], [4.453, 1.078, 22.237], [10.017, 1.644, 16.05], [4.721, 5.033, 16.175], [2.703, 7.736, 21.737], [0.954, 10.13, 23.754], [4.508, 9.213, 19.761], [7.957, 10.134, 23.755], [9.704, 5.208, 21.934], [6.205, 8.986, 23.326], [6.203, 10.462, 21.945], [0.956, 6.323, 22.217], [4.401, 6.602, 20.022], [1.084, 0.477, 16.145], [4.451, 10.133, 23.76], [0.677, 3.698, 19.343], [9.709, 7.736, 21.734], [2.705, 3.741, 23.335], [6.204, 3.744, 23.33], [7.952, 2.448, 23.706], [2.478, 2.682, 19.636], [9.702, 3.742, 23.332], [9.706, 10.462, 21.938], [5.596, 2.559, 15.033], [5.897, 3.441, 16.692], [4.339, 5.713, 18.203], [4.456, 2.446, 23.71], [6.253, 9.555, 17.916], [6.41, 2.561, 19.704], [0.954, 1.077, 22.232], [9.699, 2.349, 19.65], [1.028, 6.6, 19.983], [0.954, 7.687, 23.693], [9.876, 7.979, 19.498], [0.954, 4.886, 23.75], [7.772, 5.453, 18.399], [9.829, 1.252, 18.007], [5.19, 8.38, 15.288], [6.204, 5.209, 21.929], [7.957, 7.694, 23.688], [6.199, 2.488, 21.75], [2.706, 5.206, 21.936], [2.692, 8.025, 19.585], [7.955, 6.326, 22.215], [2.71, 6.817, 17.871], [4.456, 4.89, 23.751], [7.706, 6.465, 20.11], [2.704, 8.984, 23.325], [2.722, 1.382, 18.203], [6.531, 9.803, 16.021], [0.95, 2.443, 23.707], [4.516, 1.608, 20.059], [8.152, 8.947, 19.693], [5.822, 4.3, 18.725], [6.206, 7.739, 21.736], [0.032, 3.58, 16.337], [7.916, 1.326, 20.157], [10.348, 8.839, 17.626], [9.503, 6.377, 18.124], [8.027, 0.95, 15.545], [4.458, 7.693, 23.688], [7.453, 4.645, 16.429], [6.369, 8.17, 19.579], [2.704, 10.461, 21.941], [4.629, 0.217, 16.223], [1.036, 9.162, 19.825], [4.455, 6.325, 22.216], [4.457, 0.234, 18.333], [0.954, 1.285, 20.128], [7.464, 2.483, 13.844], [6.348, 6.56, 15.308], [0.077, 4.65, 14.398], [4.244, 3.742, 13.672], [2.847, 9.385, 17.819], [7.9, 8.211, 15.626], [0.91, 8.945, 14.465], [1.05, 0.014, 18.247], [3.072, 4.206, 18.475], [6.22, 6.809, 17.884], [1.942, 3.414, 13.671], [8.214, 3.68, 19.218], [10.131, 2.328, 14.004], [9.974, 8.07, 15.882], [0.961, 5.314, 17.855], [0.346, 6.318, 15.694], [5.949, 1.79, 17.91], [8.764, 4.469, 13.049], [2.976, 9.497, 15.687]]}, "structure_after_r2SCAN": {"cell_angstrom": [10.5, 10.5, 29.0], "elements": "O O Si O Si O Si O O O O Si O Si O O Si O O O O O O Si O O O O Si O O O Si Si Si O O Si O O Si O Si O O Si Si O O Si O Si Si O Si Si O O O O O O O O O O O Si O O Si Si Hf O O Hf O Hf Hf O O O O O O Hf O Hf O O O O O Hf Hf O Hf Hf O O Hf Hf O O Hf Hf Hf O O Hf O Hf O O O O O O Hf Hf O O O Hf O Hf O O O O O O O O O O O O Hf O O O Hf Hf O Dy Dy Dy Dy O O O Sc O O O O O Sc Dy O O O Dy", "tags": "11100011000100101010111111001111011110100100110001010000101110011011010122222211221222221121222212211121121121211122221212121121112111112112112111111111111111111111", "positions_angstrom": [[6.39, 2.237, 10.059], [3.158, 5.953, 9.994], [0.794, 7.7, 11.375], [10.055, 2.446, 9.036], [4.059, 4.326, 6.086], [10.076, 6.903, 7.878], [3.259, 6.503, 11.541], [7.528, 1.268, 12.178], [9.13, 8.247, 6.0], [6.52, 6.773, 7.841], [8.006, 0.011, 5.932], [4.563, 9.085, 10.655], [5.602, 4.932, 6.02], [1.937, 6.441, 5.778], [1.08, 7.613, 9.811], [5.473, 0.71, 6.669], [7.404, 5.176, 12.297], [7.048, 4.171, 8.073], [7.313, 6.813, 12.306], [9.766, 10.467, 7.784], [9.064, 0.35, 10.239], [5.562, 8.071, 9.908], [3.5, 9.71, 9.602], [3.038, 0.75, 9.469], [4.839, 4.161, 9.677], [9.768, 7.378, 11.787], [3.003, 5.303, 5.24], [2.064, 6.485, 7.404], [8.551, 0.154, 11.752], [6.344, 4.786, 13.448], [2.023, 3.638, 9.486], [4.078, 5.606, 12.526], [3.913, 1.186, 6.513], [8.254, 7.778, 11.396], [6.406, 3.795, 9.584], [5.387, 10.336, 11.301], [1.69, 6.562, 12.099], [9.46, 9.825, 6.294], [7.182, 4.638, 10.771], [7.665, 1.368, 8.126], [1.809, 9.397, 6.036], [8.094, 7.639, 9.797], [6.841, 5.403, 7.018], [6.835, 9.361, 8.045], [7.816, 9.222, 11.874], [0.921, 2.523, 9.941], [6.793, 7.977, 8.9], [0.389, 10.054, 5.511], [3.007, 0.001, 5.803], [5.393, 1.496, 11.15], [3.948, 2.685, 5.794], [3.357, 4.554, 9.171], [1.074, 7.456, 8.239], [0.328, 6.162, 5.474], [9.141, 1.09, 8.801], [9.542, 6.713, 6.352], [1.202, 9.173, 11.856], [3.537, 4.511, 7.567], [3.905, 1.669, 10.46], [5.282, 2.334, 12.513], [0.555, 2.766, 11.497], [3.166, 1.264, 7.958], [1.465, 8.93, 7.599], [1.661, 0.898, 13.161], [3.776, 8.065, 11.638], [2.218, 7.992, 5.274], [9.742, 10.542, 12.843], [0.967, 2.38, 13.019], [8.254, 5.712, 6.238], [1.501, 1.01, 9.858], [6.946, 0.243, 7.175], [0.737, 10.029, 13.142], [9.721, 9.56, 23.146], [2.717, 3.063, 21.577], [7.966, 5.467, 23.572], [7.97, 1.652, 22.057], [9.715, 3.065, 21.574], [4.468, 1.652, 22.06], [9.98, 1.926, 15.932], [4.734, 5.501, 16.003], [2.717, 8.31, 21.56], [0.969, 10.704, 23.578], [4.533, 9.766, 19.622], [7.972, 10.709, 23.578], [9.719, 5.783, 21.758], [6.22, 9.561, 23.15], [6.218, 11.037, 21.768], [0.97, 6.898, 22.04], [4.381, 7.139, 19.844], [1.122, 0.896, 16.029], [4.466, 10.708, 23.583], [0.692, 4.223, 19.135], [9.724, 8.311, 21.558], [2.719, 4.316, 23.158], [6.218, 4.319, 23.154], [7.967, 3.023, 23.53], [2.503, 3.223, 19.452], [9.717, 4.317, 23.156], [9.72, 11.037, 21.762], [5.657, 2.881, 15.021], [5.944, 3.983, 16.542], [4.358, 6.278, 18.002], [4.47, 3.021, 23.534], [6.269, 10.062, 17.771], [6.42, 3.128, 19.531], [0.969, 1.652, 22.056], [9.707, 2.894, 19.46], [1.025, 7.128, 19.761], [0.969, 8.262, 23.516], [9.86, 8.528, 19.333], [0.969, 5.461, 23.574], [7.775, 6.027, 18.186], [9.818, 1.679, 17.904], [5.112, 8.71, 15.141], [6.219, 5.784, 21.752], [7.972, 8.268, 23.512], [6.214, 3.063, 21.573], [2.721, 5.781, 21.76], [2.703, 8.572, 19.425], [7.97, 6.901, 22.038], [2.74, 7.394, 17.639], [4.47, 5.465, 23.574], [7.807, 7.019, 19.921], [2.718, 9.559, 23.148], [2.755, 1.937, 18.018], [6.482, 10.136, 15.86], [0.964, 3.018, 23.531], [4.527, 2.162, 19.897], [8.154, 9.515, 19.542], [5.848, 4.858, 18.548], [6.221, 8.314, 21.56], [-0.09, 3.863, 16.161], [7.924, 1.913, 19.993], [10.365, 9.362, 17.476], [9.492, 6.993, 17.819], [7.981, 1.18, 15.401], [4.472, 8.267, 23.512], [7.45, 5.244, 16.222], [6.38, 8.722, 19.418], [2.719, 11.035, 21.764], [4.599, 0.574, 16.072], [1.027, 9.691, 19.71], [4.469, 6.9, 22.039], [4.479, 0.768, 18.166], [0.979, 1.842, 19.956], [7.459, 2.644, 13.738], [6.304, 6.928, 14.931], [0.106, 4.893, 14.282], [4.221, 3.815, 13.614], [2.843, 9.922, 17.764], [7.835, 8.496, 15.475], [0.88, 9.185, 14.501], [1.076, 0.54, 18.138], [3.083, 4.784, 18.332], [6.211, 7.353, 17.77], [1.932, 3.552, 13.611], [8.237, 4.221, 18.946], [10.086, 2.508, 13.886], [9.881, 8.266, 15.924], [1.007, 5.862, 17.723], [0.39, 6.572, 15.578], [5.95, 2.325, 17.764], [8.773, 4.631, 12.969], [2.935, 9.769, 15.64]]}, "notes_on_the_results": {"known_limit": "Where our DFT code holds a lanthanide's 4f shell in the core, it uses pslibrary's PAW files with an added f projector. That projector was set by agreement with VASP, so a repeat in VASP isn't wholly independent. "}, "run_times": ["melt and quench of 2 cells with the learned potential PET-MAD, 64 runs (164 atoms): 2,870 to 5,125 s each on 4 vCPUs (AMD EPYC).", "r²SCAN relaxation in our DFT code, 128 runs (164 atoms): 122 to 1,159 s each on 16 vCPUs (AMD EPYC, Intel Xeon).", "HSE06 single point in our DFT code, 4 runs (164 atoms): 461 to 818 s each on 16 vCPUs (AMD EPYC, Intel Xeon)."]}